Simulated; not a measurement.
{"formula": "C12H8O4Pb", "space_group": "C2/c", "property": "band gap", "method": {"name": "HSE06, without phonons or spin–orbit coupling, but for the values that name the coupling", "program": "dft", "known_error": "In our tests on 150 semiconductors to which it gave 1 to 4 eV, HSE06 missed the measured gap by 0.3 eV on average, and was up to about 1 eV too narrow in ionic ones."}, "notes": ["The change that spin–orbit coupling makes to the gap is from HSE06 made self-consistent with it.", "Coordinates of k are in the reciprocal axes of the conventional cell."], "structure": {"cell": {"a": 24.713, "b": 5.39, "c": 7.761, "beta": 96.48}, "sites": [["Pb", "4e", 0, 0.1592, 0.25], ["H", "8f", 0.0949, 0.4368, 0.5232], ["H", "8f", 0.1569, 0.1161, 0.5511], ["H", "8f", 0.1719, 0.2715, 0.8157], ["H", "8f", 0.2359, 0.1456, 0.1485], ["C", "8f", 0.0728, 0.2252, 0.8729], ["C", "8f", 0.11, 0.4265, 0.9375], ["C", "8f", 0.1612, 0.4261, 0.8947], ["C", "8f", 0.1975, 0.1758, 0.529], ["C", "8f", 0.205, 0.4026, 0.4465], ["C", "8f", 0.2419, 0.0284, 0.5831], ["O", "8f", 0.0263, 0.2088, 0.9299], ["O", "8f", 0.0863, 0.0722, 0.7619]], "relaxed_in": "r²SCAN+rVV10", "starting_structure": "a measured one from the Crystallography Open Database"}, "values": {"band_gap_eV": 2.75, "gap_type": "indirect", "valence_top_at": "Γ", "conduction_bottom_at": "zone-boundary point k = (1, 0, 0)", "least_direct_gap_eV": 2.81, "least_direct_gap_at": "zone-boundary point k = (1, 0, 0)", "band_gap_with_spin_orbit_eV": 2.73, "least_direct_gap_with_spin_orbit_eV": 2.8}, "ground_state": {"method": "r²SCAN+rVV10", "program": "dft", "energy_above_hull_meV_per_atom": 183, "band_gap_eV": 2.11, "band_gap_with_spin_orbit_eV": 2.1, "magnetic_order": "none"}, "notes_on_the_results": {"notes": ["At their nearest, the two edges' k-points lie 0.26 Å⁻¹ apart."]}, "run_times": {"this_property": ["HSE06 single point with band energies, 2 runs (50 atoms): 20 s (9 k-points, bands at 1 k-point) and 64 s (25 k-points, bands at 6 k-points) on 16 vCPUs (AMD EPYC).", "HSE06+SOC single point with band energies (50 atoms, 9 k-points, bands at 1 k-point): 1.7 min on 32 vCPUs (AMD EPYC).", "Together these used 77 vCPU-minutes."]}}